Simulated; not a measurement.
{"formula": "SbSI", "space_group": "Pnma", "property": "the band gap in LAK, TASK, mTASK or HLE17, semilocal stand-ins for a hybrid", "method": {"name": "a meta-GGA made for gaps, starting from the crystal as relaxed in r²SCAN+rVV10", "program": "VASP 6.6.1", "settings": {"functional": "HLE17"}, "run_in": "HLE17", "in_general": "Each meta-GGA is self-consistent on the ground state's structure and magnetic order, without spin–orbit coupling. In our tests against measured gaps, mean errors for s–p semiconductors and wide-gap insulators were: TASK +0.1 and −0.5 eV, mTASK +0.4 and +0.5, LAK −0.2 and −2.4, HLE17 −0.3 and −1.7, and r²SCAN −0.6 and −2.5. All were low for oxides with empty d shells, and TASK averaged −0.7 in oxides and fluorides. VASP gives the levels, and our own scripts find the band edges. Any check in GPAW calls Libxc through a wrapper of our own for LAK and HLE17, and makes some of its PAW files afresh.", "caveats": ["HLE17's authors scaled its exchange and correlation empirically, partly to match semiconductors' measured band gaps, and this crystal may have been among those used."]}, "structure": {"cell": {"a": 8.633, "b": 4.087, "c": 10.227}, "sites": [["Sb", "4c", 0.1176, 0.25, 0.1238], ["S", "4c", 0.346, 0.25, 0.4548], ["I", "4c", 0.0088, 0.25, 0.6731]], "relaxed_in": "r²SCAN+rVV10", "starting_structure": "a measured one from the Crystallography Open Database"}, "values": {"band_gap_in_HLE17_in_eV": 1.99, "excess_of_the_least_direct_gap_over_the_band_gap_in_HLE17_in_eV": 0.06}, "notes_on_the_results": {"notes": ["Band gap in HLE17, by VASP, on the structure that r²SCAN+rVV10 gave: 1.99 eV, indirect, from a point near k = (0.46, 0.13, 0.02) to the zone-boundary point k = (0.5, 0, 0.5). The least direct gap is 2.05 eV, at a point near k = (0.28, 0, 0.4). Here k is in the reciprocal axes of the conventional cell.", "Band gap in r²SCAN+rVV10 itself, by our DFT code in the ground state: 1.88 eV, indirect, from a point near k = (0, 0.2, 0) to a point near k = (0.33, 0, 0.44)."]}, "run_times": {"this_calculation": ["VASP, HLE17 ground state and band-edge search (12 atoms, 36 k-points): 11 min on 16 vCPUs (AMD EPYC)."]}}